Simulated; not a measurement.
{"formula": "Yb4As3", "space_group": "I-43d", "property": "surface energy and work function", "of": {"face": "(1 0 0)", "termination": "half a plane of As, with 2 Yb at 0.60 Å beneath it as cut"}, "method": {"name": "r²SCAN+rVV10 on a slab", "program": "dft", "known_error": "In our r²SCAN tests on four faces of Fe and Ni, work functions were 0.25 to 1.0 eV too low, and Fe's mean surface energy matched measurement; other magnets' are untested."}, "notes": ["The slab was started in the crystal's magnetic order, and no other was tried at the face.", "Its f electrons can settle in other orbitals than the crystal's, which isn't checked directly. In our tests that moved a metal's surface energy by about 0.1 J/m², and made an oxide's far too high.", "The surface stress is rough: in our test on one face of a metal, it went from 0.8 to 1.9 N/m with the mesh and the thickness.", "The cut leaves half of one plane on each side, and a face that ends in a whole plane can have very different values.", "The cut breaks 21.1 Yb–As (2.88 to 3.16 Å) and 5.3 Yb–Yb (3.38 Å) bonds per nm², for the two new faces together.", "The slab is bare and stoichiometric. A learned potential (PET-OMat) chose its cut and starting positions, from which r²SCAN+rVV10 relaxed it. A reconstruction may have been missed, and no other thickness was tried.", "The values leave out spin–orbit coupling.", "The remaining notes are on the crystal's structure and ground state.", "r²SCAN binds trivalent Yb too weakly, by about 0.6 eV for each Yb atom beyond its usual error, and divalent YbCl₂ by 0.4, in our tests against measurement."], "caution": "Some of these results are doubtful; see the notes after them.", "structure": {"cell": {"a": 8.698}, "sites": [["Yb", "16c", 0.0684, 0.0684, 0.0684], ["As", "12a", 0.375, 0, 0.25]], "relaxed_in": "r²SCAN+rVV10", "starting_structure": "a calculated one from the Materials Project", "slab": {"atoms": 84, "thickness_A": 13.0, "surface_cell": {"a": 8.7, "b": 17.4, "gamma": 90.0}}}, "values": {"surface_energy_J_per_m2": 1.36, "work_function_eV": 3.58, "tensile_surface_stress_averaged_over_directions_N_per_m": 0.5, "outer_atoms_move_out_from_slab_middle_A": {"As": -0.19}}, "ground_state": {"method": "r²SCAN+rVV10", "program": "dft", "energy_above_hull_meV_per_atom": 0, "magnetic_order": "ferromagnetic", "kind_of_order_is_decided_in_this_method": false}, "notes_on_the_results": {"notes": ["Another cut of this face gives 1.28 J/m², as the mean of its two sides.", "Another cut of this face, which the learned potential puts about as low or lower, wasn't calculated to the end or failed a check.", "The remaining notes are on the crystal's structure and ground state.", "The magnetic order is undecided, since the lowest states are too close to rank with confidence. DFT often gives a metal weak moments that the real one lacks, so this one's may not be real.", "r²SCAN puts ytterbium's filled 4f states too high, which often closes a gap, and then makes its magnetic order unreliable. In that functional the crystal's electrons nearly fill whole bands, so the real one may well be a semiconductor.", "Spin–orbit coupling takes the ground state's density of states at the Fermi level from 2.07 to 5.44 per eV per atom. So large a change may come from a sharp peak, and is then unreliable.", "Spin–orbit coupling takes the ground state's largest spin moment from 0.24 to 0.13 μB.", "Its moment on Yb probably comes from its 4f states lying too high, since divalent Yb has none."]}, "run_times": {"this_property": ["The learned potential PET-OMat, first guess at the structure, which DFT may not use (14 atoms): 11 s on 4 vCPUs (AMD EPYC).", "The learned potential PET-OMat, screening and relaxations of candidate slabs, 4 runs (at most 96 atoms): from 52 s (1 face) to 1.7 min (8 faces) on 16 vCPUs (AMD EPYC), summing to 4.9 min.", "r²SCAN+rVV10 relaxation in a fixed cell, 4 runs (spin-polarised, cell with vacuum): from 6.9 min (28 atoms, 25 k-points, 7 steps) to 27 min (56 atoms, 15 k-points, 6 steps) on 16 vCPUs, summing to 60 min.", "r²SCAN+rVV10 relaxation in a fixed cell, 2 runs (84 atoms, spin-polarised, cell with vacuum, 6 steps): 39 min (15 k-points) and 44 min (10 k-points) on 32 vCPUs (Intel Xeon).", "r²SCAN+rVV10 single point, 7 runs (spin-polarised): from 6.2 min (28 atoms, 64 k-points, cell with vacuum) to 43 min (28 atoms, 420 k-points) on 16 vCPUs, summing to 2.2 h.", "r²SCAN+rVV10 single point, 3 runs (spin-polarised, cell with vacuum): from 11 min (56 atoms, 32 k-points) to 42 min (84 atoms, 24 k-points) on 32 vCPUs, summing to 68 min.", "r²SCAN+rVV10 single point, unfinished (14 atoms, 760 k-points, spin-polarised): 5.0 h on 16 vCPUs (Intel Xeon).", "r²SCAN+rVV10 single point, with its SCF unconverged, 2 runs (28 atoms, 456 k-points, spin-polarised): 1.8 to 3.9 h each on 32 vCPUs (AMD EPYC).", "r²SCAN+rVV10 single point, out of memory (28 atoms, 456 k-points, spin-polarised): 2 s on 32 vCPUs (Intel Xeon).", "r²SCAN+rVV10 relaxation in a fixed cell, unfinished (84 atoms, 15 k-points, spin-polarised, cell with vacuum): 8.9 h on 32 vCPUs (Intel Xeon).", "Together these used 679 vCPU-hours.", "These runs were for 7 cuts of its faces together."]}}